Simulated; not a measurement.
{"film": "amorphous In–Ga–Zn oxide (In:Ga:Zn = 1:2:1)", "defect": "an oxygen vacancy", "method": "Plane-wave PAW DFT in VASP 6.6.1, with the potentials In_d, Ga_d_GW, Zn, O and H, at 450 eV, in a periodic amorphous cell of about 72 metal atoms, made self-consistent at the one k-point (¼, ¼, ¼). Each run begins with a rough one in PBEsol, which in a charged cell gives a BRMIX warning, as it starts from neutral atoms. Every run is a single point at a structure that r²SCAN relaxed in our DFT code, in a cell that a learned potential had quenched. A defect's structure is a minimum from a search about one site. It needn't be the lowest there, nor its charge the stable one. The cell has one defect for about 100 O, and a uniform background cancels any charge. Its O are matched to the perfect film's by the least movement, which also names any vacant site, and a distance from the defect is from the nearest of that site and its H. r²SCAN and LAK are meta-GGAs, and HSE06 is a screened hybrid. A shift is a core electron's binding energy, as XPS sees it, less its element's mean in the perfect cell. An initial-state shift has no hole, and is that of the depth of r²SCAN's 1s level, for the metals too. A shift with the hole comes from the cost in total energy of taking an electron from one atom's O 1s, In 3d, Ga 2p or Zn 2p shell and out of the cell, while the valence electrons relax, without spin, and the atoms and the other core electrons are held. That cost less the 1s level's depth is set against its mean over eight O, or two atoms of that metal, drawn at random from the perfect cell, and the difference is added to the initial-state shift. A defect's cell is aligned with the perfect one on the levels of the half of the atoms that lie furthest from the defect. The atoms described are any hydroxyl's O, the nearest metal to any H on metal and, where electrons are trapped, the nearby metal or pair of metals whose spheres gain most s electrons in r²SCAN. Beside an H, those must also match the metals that hold the electrons in our DFT code. If that leaves no O or no metal, the most changed one is added, which is that within 4 Å whose 1s level the defect moves most, up or down. In, Ga and Zn count as bonded to O within 2.65, 2.35 and 2.5 Å, and to H within 2.45, 2.2 and 2.25, and H to O within 1.3.", "film's_making": "The film is modelled by 8 cubic, periodic and stoichiometric cells of 171 atoms, with no surface and no hydrogen of their own. A learned potential cooled each from a melt, at 10 K/ps from 1,900 to 700 K, at no pressure. r²SCAN relaxed the cells to zero pressure, though a cube keeps a shear stress of about 1 GPa, and aged them: it put a vacancy (neutral, and +2) or a proton at each O, or a hydride beside each metal atom, relaxed, undid that and relaxed again, and kept any form that was over 0.04 eV lower with no O–O or metal–metal bond. A wider search can still find lower ones. A sputtered or ALD film isn't made so, and its structure may differ.", "known_errors": "An initial-state shift can have the wrong sign beside a defect: in our first 450 or so defects, r²SCAN's hole added 0.4 to 1.0 eV at a hydroxyl, and took 0.3 to 1.0 eV from a metal with trapped electrons, 0.2 ± 0.1 from a hydride's metal and 0.1 ± 0.2 from an O beside a vacancy. Beside a charged defect that was alone, with no free carriers, the shifts would be roughly 0.2 eV higher for each positive charge and lower for each negative one, which can be 100% of them, and that isn't added. The few drawn atoms leave the zero of the shifts with a hole unsure by about 0.04 eV, or 8% of a shift of 0.5 eV. In five defects' cells, a cutoff of 600 eV or four k-points moved r²SCAN's shifts by at most 0.01 eV, or 2% of their mean size. Between gases, such shifts were within about 5% of those of PySCF with all electrons, though each metal had only two or three gases. No larger cell was tried, and no second code has repeated a film.", "lab_check": "Against hydroxyls' measured O 1s shifts in eight crystalline hydroxides and oxyhydroxides, r²SCAN's were 14% (0.16 eV) off on average, mostly too small, which passes our bar of 25%. LAK's and HSE06's were 12% off. In amorphous InGaZnO₄, ZnGa₂O₄ and ZnAl₂O₄, seven separations of O 1s from a metal's line, less the same in that metal's own oxide, were 92% (0.23 eV) off in r²SCAN, which misses that bar, though the sources themselves scatter by 0.1 to 0.3 eV. The shifts of metal–metal bonds in GaSe and InSe had the right sign and were 33% too small, but are too few for a test. No shift at a vacancy or a hydride was checked.", "series": "XPS shifts: oxygen vacancies in amorphous In–Ga–Zn oxide (In:Ga:Zn = 1:2:1)", "cell": {"name": "cell 4, site 81", "atoms_with_no_defect": "In18 Ga36 Zn18 O99", "side_Å": 12.97, "film's_density_g/cm³": 5.66}, "charge": "+2", "metals_about_the_vacant_site_in_the_perfect_film": "In2Ga", "atoms_within_4_Å_of_the_defect_or_described_below,_by_their_numbers_in_this_cell,_xyz_in_Å": "the vacant site: 0.00 0.00 0.00; O 90: 1.35 0.48 -1.00; Ga 24: -0.23 1.46 -1.34; In 2: 1.70 -0.54 0.94; O 119: 0.76 -2.41 0.53; O 85: -2.11 -1.55 0.24; O 112: -1.77 0.64 -1.98; O 131: -0.61 2.80 -0.15; In 15: -0.85 -2.65 -0.94; O 161: -0.05 -1.58 -2.49; O 99: -1.88 0.24 2.64; O 165: 1.15 -0.33 3.02; O 77: 2.90 1.35 1.12; In 7: 1.85 -0.78 -2.76; Ga 19: -3.47 -0.46 -0.38; O 124: -3.33 1.30 0.23; O 116: 0.32 2.31 2.74; Ga 22: -1.09 -0.35 -3.43; Ga 39: -0.35 0.75 3.53; O 134: 0.05 2.61 -2.77; Ga 33: -0.54 3.46 1.56; In 13: 3.09 2.18 -0.82; Ga 18: -3.01 1.57 2.01; In 9: -2.68 -1.90 2.26", "about_this_form": ["The film doesn't go back once this defect is undone, so its changes include a lasting rearrangement."], "atoms": [{"line": "O 1s of atom 90", "is": "the most changed O within 4 Å", "neighbours_(and_how_many_O_each_metal_has)": "Ga at 1.89 Å (4 O), In at 2.22 Å (5 O), In at 2.23 Å (5 O), In at 2.44 Å (6 O)", "from_the_defect_Å": 1.75, "in_the_perfect_film": "Ga at 1.89 Å (4 O), In at 2.14 Å (6 O), In at 2.18 Å (5 O), In at 2.47 Å (6 O)", "moved_from_there_Å": 1.72, "initial-state_shift_in_r²SCAN_eV": 1.2, "of_which_the_change_from_the_perfect_film_eV": 0.81, "shift_with_the_hole_eV": {"r²SCAN": 0.85, "LAK": 0.88, "HSE06": 0.91}}, {"line": "In 3d of atom 2", "is": "the most changed metal within 4 Å", "neighbours": "O at 2.13, 2.14, 2.17, 2.22 and 2.24 Å; nearest metal Zn at 3.18 Å", "from_the_defect_Å": 2.02, "in_the_perfect_film": "O at 2.05, 2.16, 2.16, 2.19, 2.20 and 2.47 Å; nearest metal Zn at 3.13 Å", "moved_from_there_Å": 0.06, "initial-state_shift_in_r²SCAN_eV": 0.9, "of_which_the_change_from_the_perfect_film_eV": 0.94, "shift_with_the_hole_eV": {"r²SCAN": 0.79, "LAK": 0.79, "HSE06": 0.84}}], "other_atoms_within_4_Å": {"columns": "the atom (and its neighbours), its distance from the defect in Å, its initial-state shift in r²SCAN, and the change in that from the perfect film, in eV", "rows": ["Ga 24 (4 O) 1.99 0.39 0.68", "O 119 (In4) 2.58 0.34 0.44", "O 85 (In2Ga) 2.63 0.10 -0.03", "O 112 (Ga2Zn) 2.74 0.48 0.32", "O 131 (Ga2Zn) 2.87 0.18 0.11", "In 15 (5 O) 2.94 -0.19 -0.13", "O 161 (In2Ga) 2.95 -0.14 0.16", "O 99 (InGa2) 3.25 0.20 0.09", "O 165 (InGa2) 3.25 0.78 0.38", "O 77 (In2Zn2) 3.38 0.35 0.03", "In 7 (5 O, was 6 O) 3.41 0.70 0.46", "Ga 19 (4 O) 3.52 -0.05 -0.09", "O 124 (Ga2Zn) 3.58 0.05 -0.14", "O 116 (Ga2Zn) 3.60 0.10 -0.02", "Ga 22 (4 O) 3.61 -0.12 -0.02", "Ga 39 (4 O) 3.63 0.29 0.13", "O 134 (Ga2Zn, was InGa2) 3.81 -0.28 -0.46", "Ga 33 (4 O) 3.83 0.27 0.17", "In 13 (6 O, was 5 O) 3.87 0.79 0.11", "Ga 18 (4 O) 3.94 0.19 -0.06", "In 9 (6 O) 3.98 -0.28 -0.16"]}, "initial-state_shifts_in_r²SCAN_of_the_cell's_98_O": {"mean_change_from_the_perfect_film_of_the_12_within_4_Å_eV": 0.14, "greatest_eV": {"here": 1.2, "at_the_same_sites_in_the_perfect_film": 0.71}, "number_over_+0.8_eV": {"here": 3, "at_the_same_sites_in_the_perfect_film": 0}}, "rough_addition_to_the_shifts_beside_the_defect_if_it_were_alone,_with_no_background_or_free_carriers,_as_a_point_charge_in_the_film's_calculated_static_permittivity_eV": 0.42, "mean_seconds_for_one_hole_on_16_vCPUs,_with_the_last_two_starting_from_r²SCAN's_orbitals": {"the start in PBEsol": 208, "r²SCAN": 348, "LAK": 430, "HSE06": 2214}, "run_times": ["r²SCAN ground state, with core levels and field gradients, in VASP, 2 runs (170 to 171 atoms): 618 to 1,137 s each on 16 vCPUs (AMD EPYC).", "single points with a core hole in r²SCAN, then LAK, then HSE06, in VASP, 2 runs (170 atoms): 2,362 to 4,038 s each on 16 vCPUs (AMD EPYC, Intel Xeon).", "LAK ground state, with core levels and field gradients, in VASP (170 atoms): 652 s on 16 vCPUs (Intel Xeon).", "HSE06 ground state, with core levels and field gradients, in VASP (170 atoms): 2,066 s on 16 vCPUs (AMD EPYC)."]}